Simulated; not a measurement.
{"fragment": "AlH(acac)", "formula": "AlC5H8O2", "abbreviations": {"acac": "acetylacetonate, C5H7O2"}, "face": "Ru(0001)", "about": "Part of a network of reactions for the thermal atomic layer deposition of Ru on itself. The slab was cut from the crystal at rev-vdW-DF2's lattice (a = 2.711, c = 4.276 Å), and is 6.4 Å thick, with its lowest 50% of atoms held. In rev-vdW-DF2's tests of this slab with Cl, CO and an adatom, a finer k-mesh than the energies' moved an energy of adsorption by up to 0.01 eV (0.5%), a wider cell (where the site was the same) by 0.01 eV (0.6%), and more held layers by 0.07 eV (3.3%), where the percentages are of those energies' mean size.", "method": "Plane-wave PAW DFT. rev-vdW-DF2 made the structures and vibrations, from starts that learned potentials proposed, and r²SCAN+rVV10, optB88-vdW and RPBE are single points on those structures. optB88-vdW is close kin to rev-vdW-DF2, so their agreement shows little, and RPBE has no dispersion, so it binds large fragments too weakly. A star marks what is adsorbed. Each fragment is alone in its cell on a clean face, where a film that grows is crowded and rough. Energies are electronic, with no zero-point energy unless they say so. The slab is Ru64, with its lowest 32 atoms held, in a cell of 1.02 nm² by 27.5 Å, with a dipole correction. Its k-mesh is 2×2 shifted for structures and 3×3 shifted for energies, which are extrapolated from a Gaussian smearing of 0.2 eV. Each energy had a search for lower electronic states. rev-vdW-DF2's also tested for a magnet, and the other methods have spin only where it found one. Free molecules and solids were relaxed in rev-vdW-DF2 too, in cells and meshes of their own, and each method has one cutoff for them and the slab. Atoms count as bonded within 1.22 times the sum of their covalent radii plus 0.1 Å, and hollows of different stacking aren't told apart. Wavenumbers are with the slab held still, so by the reduced mass the stretch of a bond to one of its atoms is too low, by up to about half where that atom is much the lighter.", "search": "The learned potential PET-MAD relaxed 112 starts, which were made by docking it at random sites. It then tried 96 changes to the lowest. Another learned potential relaxed 144 more starts. DFT relaxed 5 of the proposed structures.", "known_errors": ["Against 9 binding energies of H, O and small molecules on Ru, Rh and Ir, derived from measurements, the mean absolute error was 0.33 eV (29% of the mean size) in rev-vdW-DF2, 0.49 (43%) in r²SCAN+rVV10, 0.33 (29%) in optB88-vdW and 0.29 (25%) in RPBE. In rev-vdW-DF2, all of them were too strong. RPBE's error is mostly that of NH₃ and two alkanes, which it binds too weakly or not at all. In rev-vdW-DF2, 7 differences between them of over 0.2 eV (0.61 on average) were 25% off, and 100% had the right sign. So rev-vdW-DF2 missed our pass mark (0.2 eV and 25%, with differences under 50% off and 85% right in sign). Trends between faces are barely tested. No measured case had a halogen, a precursor or a large ligand, or was on Mo or a compound.", "In all 26 whole reactions that were checked against tabulated enthalpies (of metal halides, carbonyls and RuO₄), all four methods put the way from the gaseous precursor to the film too far uphill, by a mean 1.6 to 1.9 eV a molecule (47% to 57% of the mean size). Their spread doesn't show this error, and how it's shared among the steps is unknown.", "A random 75 early fragments were searched again, about three times as hard and from another seed. In rev-vdW-DF2 that found a state over 0.1 eV lower (3% of a mean formation energy) in 6 of them, by at most 0.8 eV. The larger ones among them had had about 50 to 65 starts on PET-MAD, where later ones have 112."], "first_starts_that_became_something_else_on_PET-MAD": {"Al(acac)* + H*": 15, "AlH(CH3C(O)CC(CH3)O)* + H*": 2}, "formation_energy_eV": {"reaction": "Al(solid) + 5 CH4(g) + 2 H2O(g) → AlH(acac)* + 8 H2(g)", "rev-vdW-DF2": 1.39, "r²SCAN+rVV10": 1.64, "optB88-vdW": 1.13, "RPBE": 3.48, "range": "2.35 eV, 123% of their mean size (0.51 eV without RPBE)", "signs": "agree"}, "in_rev-vdW-DF2": {"bonded": "Al to 3 Ru; O to 1 Ru; H to 1 Ru", "bonds_to_the_slab_Å": {"Al1–Ru(s)": [2.46, 2.49, 2.9], "O7–Ru(s)": [2.32], "H16–Ru(s)": [1.7]}, "own_bonds_Å": {"C2–C6": 1.48, "Al1–O7": 1.87, "C6–O7": 1.3, "C6–C8": 1.41, "C8–C10": 1.4, "C10–C11": 1.5, "Al1–O15": 1.81, "C10–O15": 1.3, "Al1–H16": 1.89}, "bader_charge_e": 0.75, "bader_charges_e": {"Al1": 2.13, "C2": 0.0, "C6": 0.69, "O7": -1.29, "C8": -0.03, "C10": 0.71, "C11": 0.03, "O15": -1.31}, "work_function_eV": {"clean": 5.3, "with_it": 3.51}, "d_band_centre_of_the_bonded_atoms_when_clean_eV": -1.46, "largest_move_of_a_slab_atom_Å": 0.09, "wavenumbers_cm-1": "32 44 54 96 115 120 147 152 170 214 234 269 335 386 394 421 514 522 611 631 689 782 814 933 942 992 1004 1013 1015 1175 1280 1322 1347 1355 1392 1407 1418 1422 1479 1527 1668 2868 2901 2951 3005 3042 3055 3121", "poses_and_their_eV_above_it_on_the_structures_mesh": [["Al to 3 Ru; O to 1 Ru; H to 1 Ru", 0.0], ["Al to 3 Ru; H to 1 Ru", 0.02]], "structure_Å": "Al1 0.00 0.00 2.03; C2 0.04 3.95 3.44; H3 -0.81 4.31 2.84; H4 0.02 4.40 4.44; H5 0.95 4.28 2.90; C6 0.01 2.47 3.50; O7 0.06 1.84 2.36; C8 -0.07 1.75 4.71; H9 -0.10 2.33 5.63; C10 -0.11 0.36 4.80; C11 -0.20 -0.32 6.13; H12 -0.23 0.39 6.96; H13 0.65 -1.00 6.25; H14 -1.11 -0.95 6.15; O15 -0.08 -0.45 3.78; H16 1.84 -0.28 1.71; Ru(s) -1.37 -0.31 0.01; Ru(s) 0.06 2.13 0.06; Ru(s) 1.49 -0.30 0.05"}, "run_times": ["a search for a fragment's poses with the learned potential PET-MAD (80 atoms): 747 s on 16 vCPUs (AMD EPYC).", "relaxations with a learned potential, and not DFT (80 atoms): 37 s on one shared H100.", "rev-vdW-DF2 relaxation of a slab, 6 runs (64 to 80 atoms): 29 to 579 s each on 16 vCPUs (AMD EPYC).", "rev-vdW-DF2 single point on a slab, with a search for lower electronic states, 4 runs (64 to 80 atoms): 17 to 619 s each on 16 vCPUs (AMD EPYC, Intel Xeon).", "r²SCAN+rVV10 single point on a slab, with a search for lower electronic states, 2 runs (64 to 80 atoms): 139 to 195 s each on 16 vCPUs (AMD EPYC).", "optB88-vdW single point on a slab, with a search for lower electronic states, 2 runs (64 to 80 atoms): 38 to 76 s each on 16 vCPUs (AMD EPYC, Intel Xeon).", "RPBE single point on a slab, with a search for lower electronic states, 2 runs (64 to 80 atoms): 31 to 64 s each on 16 vCPUs (AMD EPYC).", "rev-vdW-DF2 force constants of an adsorbate by finite differences in the DFT code, 3 runs (80 atoms): 688 to 782 s each on 16 vCPUs (AMD EPYC, Intel Xeon)."]}